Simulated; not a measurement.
{"formula": "Li2HfF6", "space_group": "P-31m", "property": "point defect", "of": {"defect": "Al on Hf's site"}, "method": {"name": "HSE06 supercell at one k-point, with the atoms held where r²SCAN left them after a search in PBEsol, and corrected for its size", "program": "VASP 6.6.1, with our DFT code for the band gap and the permittivities, and pydefect 0.10.1 for the correction", "known_error": "Only two deep acceptors' levels were checked, which were 0.06 and 0.13 eV deeper than measured; it binds localised holes less deeply than our study in r²SCAN, by up to 2 eV in the widest gaps."}, "notes": ["Charges from +1 to −1 were calculated, in a supercell of 72 atoms whose images lie 9.9 Å apart. There, at one mean-value k-point, away from Γ, VASP relaxed nine defect structures with PBEsol, and then, with r²SCAN, the best at each charge that the defect held. A relaxation stops, often at its first step in the second functional, once it is predicted to gain under 4 meV more in the first or 8 meV in the second, and that gain is counted. One that runs out of steps may have up to 50 meV left. The size correction (after Kumagai and Oba) uses a static permittivity of 7.9 to 9.8 by axis.", "Only the nearest neighbours are listed, so longer bonds may be left out.", "The remaining notes are on the crystal's structure and ground state.", "The gap of a halide in r²SCAN is typically 25 to 35% too narrow, by our tests."], "caution": "Some of these results are doubtful; see the notes after them.", "structure": {"cell": {"a": 4.942, "c": 4.62}, "sites": [["Li", "2c", "1/3", "2/3", 0], ["Hf", "1b", 0, 0, 0.5], ["F", "6k", 0.3293, 0, 0.2442]], "relaxed_in": "r²SCAN", "starting_structure": "a measured one from the Crystallography Open Database"}, "values": {"host_band_gap_eV": 9.9, "stable_charges": [0, -1], "further_charges_may_be_stable": true, "transition_levels": [{"charges": "0/-1", "above_valence_band_eV": 1.92, "below_conduction_band_eV": 7.98}]}, "ground_state": {"method": "r²SCAN", "program": "our DFT code", "energy_above_hull_meV_per_atom": 0, "magnetic_order": "none"}, "notes_on_the_results": {"notes": ["VASP then ran HSE06 on two of the defect's structures and on the perfect cell, with the atoms held. Those are the states that were stable in r²SCAN or might become so, and the hybrid hasn't tested any other charge. The valence-band top is the perfect cell's highest level, moved by r²SCAN's step from its k-point to the true top, and the gap of 9.9 eV is HSE06's by our DFT code. These values leave out spin–orbit coupling, which narrows the ground state's gap by 0.08 eV.", "As the Fermi level rises through the gap, the defect's charge goes from 0 to −1. (0/−1) lies 1.92 eV above the valence-band top and 7.98 eV below the conduction-band bottom. No positive state was found to be stable in the gap (but no starting structure put a second hole into the first one's distortion).", "Counting from the valence-band top, the study from r²SCAN's energies, in the same gap, has (0/−1) at 3.63 eV. That study's energy at a charge of 0 isn't plain r²SCAN's, whose self-interaction tends to spread a carrier. The trapped hole's energy is taken from its orbital, as calculated in the same structure without that carrier.", "At a charge of −1, it has 6 F at 1.85 Å, where Hf had 6 F at 2.01 Å. At a charge of 0, with one unpaired electron and 97% of the atoms' spin on two F, it has 6 F at 1.76 to 1.89 Å, where Hf had 6 F at 2.01 Å, and lies 0.3 Å off the site.", "With self-interaction taken out, the study in r²SCAN traps a hole 3.63 eV from the valence-band top, at a charge of 0. Methods can differ by half an eV or more on such a carrier, even on one structure.", "HSE06 often makes so wide a gap too narrow, by a few tenths of an eV or, in the widest, by over 2 eV, so levels may lie further from one edge or both than is given, and one just inside the true gap may be missed.", "The remaining notes are on the crystal's structure and ground state.", "Learned potentials relaxed some other structures of this formula and put them higher, and DFT didn't calculate them, so one may still be lower."]}, "run_times": {"this_property": ["Our DFT code, r²SCAN single point (9 atoms, 5×5×5 k-mesh): 7 s on 4 vCPUs (Intel Xeon).", "Our DFT code, HSE06 single point with band energies (9 atoms, 4×4×4 k-mesh, bands at 2 k-points): 8 s on 16 vCPUs (AMD EPYC).", "Our DFT code, r²SCAN single point with band energies (9 atoms, 252 k-points, bands at 4 k-points): 10 s on 4 vCPUs (Intel Xeon).", "Our DFT code, r²SCAN DFPT Γ-point phonons, permittivity and Born charges with their ground state (9 atoms, 5×5×5 k-mesh, further k-points of its own for the field's response): 13 s on 16 vCPUs (Intel Xeon).", "pydefect, finite-size charge corrections, 17 runs: 2 to 3 s each on 4 vCPUs, summing to 36 s.", "Its runs, timed or not, include those on the perfect crystal, and the semilocal search for the defect's structures."]}}